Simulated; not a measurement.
{"formula": "Mg3Ag6Ga2", "space_group": "C2/m", "property": "orbital make-up of the electronic states", "method": {"name": "r²SCAN, with Löwdin's projections of the states", "program": "our DFT code", "known_error": "In our tests on 61 crystals, our DFT code and VASP agreed within 0.05 eV on a centre and 1 point on a share nine times in ten, but another choice of orbitals often changes a share by 10 to 60% of itself, and typically moves a centre by 0.1 eV, or by 0.3 for an early metal's d and 0.7 for a metal's p."}, "notes": ["Our DFT code projects the states on free atoms' orbitals, made orthogonal by Löwdin's method, and our own script averages over energy, so counts and shares are approximate.", "A shell's centre is the mean energy of the middle 80% of its filled states, over all its element's atoms, and its marks are the means around their 10% and 90% points. Its count includes its share of the bonds, so a formally empty shell has one too.", "Energies are from the Fermi level, and states are counted down to −12 eV, or −17 for Ga 4s and Ga 4p. A shell may have gaps between its marks, so its centre is a mean and needn't be a level. Weight in a distant band can pull a mark far out, and the centre too.", "Densities of states are of both spins, and are converged to about 5%, except beside narrow peaks and in dips. Those at the Fermi level are averaged over about 0.1 eV, so beside a steep edge they take in its tail."], "caution": "Some of these results are doubtful; see the notes after them.", "values": {"filled_shells": {"Ag 4d": {"electrons_per_atom": 9.8, "centre_eV": -5.23, "lower_mark_eV": -6.2, "upper_mark_eV": -4.1}, "Ga 4s": {"electrons_per_atom": 1.5, "centre_eV": -6.42, "lower_mark_eV": -8.5, "upper_mark_eV": -1.7}, "Ga 4p": {"electrons_per_atom": 3.0, "centre_eV": -2.93, "lower_mark_eV": -6.2, "upper_mark_eV": -0.5}}, "states_at_the_fermi_level_per_eV_per_atom": 0.24, "mean_states_per_eV_per_atom_in_ranges_from_the_fermi_level": {"−1.5 to 0 eV": 0.32, "−0.3 to 0 eV": 0.27, "0 to 0.3 eV": 0.23, "0 to 1.5 eV": 0.25}, "shares_at_the_fermi_level_percent": {"Ga 4p": 34, "Ag 4d": 8, "Ga 4s": 5, "the rest": 53}, "states_at_the_fermi_level_per_eV_per_atom_of_its_element": {"Ag 4d": 0.036, "Ga 4s": 0.064, "Ga 4p": 0.45}}, "structure": {"cell": {"a": 5.616, "b": 8.51, "c": 8.665, "beta": 106.21}, "sites": [["Mg", "2a", 0, 0, 0], ["Mg", "4i", 0.2698, 0, 0.3561], ["Ag", "4h", 0, 0.2086, 0.5], ["Ag", "8j", 0.0791, 0.2753, 0.8436], ["Ga", "4i", 0.2588, 0, 0.7305]], "relaxed_in": "r²SCAN", "starting_structure": "a calculated one from the Alexandria database"}, "ground_state": {"method": "r²SCAN", "program": "our DFT code", "energy_above_hull_meV_per_atom": 70, "magnetic_order": "none"}, "notes_on_the_results": {"notes": ["Within 1.5 eV of the Fermi level the density of states, per eV and atom and averaged over about 0.1 eV, is highest (0.36) at −1.15 eV. Within 1.5 eV of the Fermi level it is lowest (0.22) at +1.10 eV.", "The rest of the states lies in shells that aren't named, such as most elements' outer s, or in no orbital, as between the atoms. At the Fermi level it is so large that the named shells are a poor description. Most metals' empty p shells aren't projected on, so their neighbours' counts and shares take in part of that weight."]}, "run_times": {"this_property": ["Our DFT code, r²SCAN single point with density of states (11 atoms, 320 k-points, 1,800-point k-mesh for the density of states): 1.8 min on 16 vCPUs (Intel Xeon)."]}}